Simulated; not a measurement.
{"formula": "CuIn3P2S2", "space_group": "P-4m2", "property": "Bader charges", "method": {"name": "r²SCAN, with Bader's analysis of the density", "program": "our DFT code", "known_error": "In our tests on over 100 crystals, our DFT code's and VASP's mean charges of an element differed by 0.01 e in the median, and by about 0.3 e at most, in perchlorates, where our DFT code's match a calculation with all the electrons."}, "notes": ["Sites are numbered by element in the order of the structure's list, and are given only where an element's atoms differ by 0.05 e or more.", "A Bader charge is not an oxidation state: in a salt it's usually smaller, and in an alloy it also counts how the atoms share the space.", "Our own script averages the atoms' charges, and gives any maximum of the density on a bond between two like atoms of a non-metal or metalloid to those atoms.", "The remaining notes are on the crystal's structure and ground state.", "r²SCAN puts Cu's and Ag's filled d levels too high, so such a compound's gap is typically 0.6 to 1.1 eV too narrow, and can close."], "structure": {"cell": {"a": 4.083, "c": 11.26}, "sites": [["Cu", "1a", 0, 0, 0], ["In", "1d", 0, 0, 0.5], ["In", "2f", 0.5, 0.5, 0.2326], ["P", "2g", 0, 0.5, 0.3659], ["S", "2g", 0, 0.5, 0.898]], "relaxed_in": "r²SCAN", "starting_structure": "a calculated one, made by putting other elements into a structure from the Materials Project or the Crystallography Open Database and relaxing it with the learned potential PET-OMat"}, "values": {"mean_charges_e": {"Cu": 0.52, "In": 1.09, "P": -0.97, "S": -0.92}, "charges_of_unlike_sites_e": {"In1": 0.97, "In2": 1.15}, "mean_basin_volumes_Å3": {"Cu": 14.7, "In": 20.5, "P": 29.2, "S": 26.6}}, "ground_state": {"method": "r²SCAN", "program": "our DFT code", "energy_above_hull_meV_per_atom": 15, "magnetic_order": "none"}, "run_times": {"this_property": ["Our DFT code, r²SCAN single point with Bader charges (8 atoms, 196 k-points): 9 s on 4 vCPUs (AMD EPYC)."]}}